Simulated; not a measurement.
{"formula": "Mo3Al", "space_group": "Pm-3n", "property": "relaxed structure and ground state", "method": {"name": "r²SCAN", "program": "VASP 6.6.1", "in_general": "The crystal is relaxed with density functional theory in VASP, a plane-wave PAW code, using r²SCAN, a meta-GGA functional, with spin. DFT starts from a learned potential's guess (PET-MAD or PET-OMat) where that lies near the starting structure, and from the starting structure too where the guess goes far. A few collinear magnetic orders are tried wherever a moment survives, and the relaxation keeps the starting symmetry unless such an order lowers it. All this is at 0 K, for perfectly ordered crystals, without zero-point energy, spin–orbit coupling, a Hubbard U or long-range dispersion forces. VASP gives the energies, forces and stresses, and our own optimiser moves the atoms and the cell, with the stress corrected for the finite cutoff."}, "values": {"volume_Å3_per_atom": 15.12, "density_g_per_cm3": 8.64, "formation_energy_eV_per_atom": -0.26, "cohesive_energy_eV_per_atom": 5.37, "band_gap_eV": 0.0, "magnetic_order": "none"}, "structure": {"cell": {"a": 4.946}, "sites": [["Mo", "6c", 0.25, 0, 0.5], ["Al", "2a", 0, 0, 0]], "relaxed_in": "r²SCAN", "starting_structure": "a calculated one from the Materials Project", "before_relaxation": {"space_group": "Pm-3n", "cell": {"a": 4.951}, "sites": [["Mo", "6c", 0.25, 0, 0.5], ["Al", "2a", 0, 0, 0]]}}, "notes_on_the_results": {"notes": ["Relaxed Mo₃Al: space group Pm-3n, 8 atoms in the primitive cell, 15.12 Å³ per atom, 8.64 g/cm³", "Neighbours: Mo has 10 Mo (2 at 2.47 and 8 at 3.03 Å) and 4 Al at 2.76 Å. Al has 12 Mo at 2.76 Å [icosahedron].", "Formation energy: −0.260 eV per atom, from bcc Mo (space group Im-3m) and fcc Al (space group Fm-3m).", "Cohesive energy: 5.37 eV per atom, from free atoms. The elements' own are Mo 5.61, Al 3.60.", "Magnetism: no moments. No lower state came from starting with parallel spins.", "Band gap (r²SCAN): none, so it is a metal. The density of states at the Fermi level, averaged over about 0.1 eV, is 0.43 per eV per atom."]}, "run_times": {"this_calculation": ["VASP, r²SCAN single point, 4 runs (8 atoms): from 70 s (256 k-points, light settings) to 2.6 min (256 k-points, spin-polarised, light settings) on 4 vCPUs (AMD EPYC), summing to 8.0 min.", "The learned potential PET-OMat, finite-difference Hessian to precondition DFT's relaxation (8 atoms): 8 s on 4 vCPUs (Intel Xeon).", "VASP, r²SCAN relaxation (8 atoms, 256 k-points, 2 steps): 3.6 min on 4 vCPUs (AMD EPYC).", "VASP, r²SCAN single point with band energies (8 atoms, 500 k-points, bands at 44 k-points): 3.7 min on 4 vCPUs (AMD EPYC).", "Together these used 62 vCPU-minutes."]}}